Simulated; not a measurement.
{"material": "amorphous SiO₂/largely crystalline HfO₂ with an oxide layer of Ge, at 3.6×10¹⁴ cations/cm²", "family": "thinner and thicker dipole layers between amorphous silica and largely crystalline hafnia", "design": {"dopant": "Ge", "codopant": null, "share": 50, "cations": 4}, "added_cations_1e14_per_cm2": {"Ge": 3.63}, "method": "Learned potentials made this structure. NEP89 quenched the two films, and PET-MAD relaxed them, and then, with every mass set to 25 u, melted the middle of the stack at 5000 K, held it at 3200 K for 4.5 ps, cooled it to 1400 K in 9 ps and then to 100 K, and relaxed it. r²SCAN at 500 eV (PAW, Γ point, dipole correction) then relaxed it for up to 12 steps, towards 0.12 eV/Å. Atoms tagged 0 stayed where the potentials put them, and those tagged 2 moved as one body. The undoped stacks' and crystalline oxides' values were calculated beforehand in the DFT code, with the same PAW files. A threshold shift is the vacuum step of a blank, which is the same stack with a layer of HfO₂, less this stack's. The blank's layer has as many cations as this one. What HSE06 adds to the blank is taken from a blank with eight. No cell was tested for whether bonds still join the silica to the hafnia.", "check_against_measurements": "At this dose the method failed its check. With La, Al and Y, mean shifts from the blank were 0.165 V off, where predicting no shift gives 0.166, though the three came out in the measured order. From the stack with no layer, which wasn't the check's zero, they were 0.05 V off. The measured values were interpolated or scaled from other doses, and the other elements and quantities are unchecked at this one. No measured shift was compared for Ge.", "limits": "There is no silicon channel, gate metal or fixed charge, and the layer was put at the interface by hand. The potentials have no explicit long-range electrostatics. PET-MAD's energies favour large dipoles more than r²SCAN's do, so it probably exaggerates differences between layers. The slab's free faces can set its gap. The melt's height is fixed by an assumed volume for each oxide, which the added thickness mostly repeats.", "note": "This is one small glass. Its step scatters from glass to glass by 0.6 to 1.2 V, depending on the layer, so only the mean of many is a prediction. A state's shares are as the DFT code divides it among the atoms, and another division would give other shares.", "zero_of_the_shifts": "The blank only adds HfO₂ to HfO₂, which should shift nothing, yet its vacuum step lies 0.21 ± 0.05 V from that of the stack with no layer, for an unknown cause. So the zero of these shifts is unsure by about that much, and those from the blank were mostly more negative than the measured ones.", "threshold_shift_of_all_cells_V": {"mean": 0.013, "standard_error": 0.075, "cells": 125, "mean_from_the_stack_with_no_layer": 0.232}, "r2SCAN": {"vacuum_step_hafnia_less_silica_eV": -1.219, "slab_gap_eV": 3.375, "highest_filled_state_shares": {"Si": 0.0, "O": 0.95, "Hf": 0.05, "Ge": 0.0}, "lowest_empty_state_shares": {"Si": 0.07, "O": 0.56, "Hf": 0.02, "Ge": 0.34}, "threshold_shift_V": -0.997, "largest_force_left_eV_per_angstrom": 0.103, "dopants": {"Ge": {"effective_coordination_number": 3.91, "oxygen_bond_angstrom": 1.747, "share_of_its_oxygens_on_Si": 0.81, "share_of_its_oxygens_on_Hf": 0.25}}, "Si_O_Si_bridges": 37, "oxygens_on_one_Si": 22, "O_O_bonds": 0}, "structure_from_the_learned_potentials": {"cell_angstrom": [10.5, 10.5, 28.0], "elements": "Si O Si Si Si O O Si O O Si O O O O O Si O Si O O O O Si O Si Si O O O O Si O O O Si Si Si O O O Si Si Si Si O Si O O O O O O Si O O Si O O O O O O O O O Si O O Si O O Hf Hf O O O O Hf O Hf O O O O O O O Hf O O O O Hf Hf O O O Hf Hf O O Hf Hf O O O Hf O O O O O O O Hf Hf O Hf O O O O O O O O Hf O Hf O Hf Hf O O Hf O Hf O Hf O Hf Hf O O O O O Ge O Ge Ge Ge O O O", "tags": "000101000001100001110101011000110100001110110110101011000011010011101011212221211122111211212222122122212211221122212211112211121211211221221111111111111111", "positions_angstrom": [[4.517, 4.554, 6.278], [3.075, 4.313, 6.972], [4.161, 9.939, 6.296], [7.67, 0.303, 12.574], [8.043, 7.101, 6.361], [4.292, 0.744, 10.331], [4.951, 3.144, 5.622], [3.866, 0.668, 8.776], [1.1, 3.578, 8.638], [8.564, 9.489, 8.727], [5.426, 1.963, 6.639], [10.11, 0.32, 10.583], [5.995, 4.66, 12.155], [9.339, 2.092, 8.367], [1.422, 2.11, 6.531], [8.844, 5.83, 5.765], [1.598, 0.598, 7.112], [8.686, 1.824, 14.798], [3.545, 1.587, 11.503], [7.744, 9.803, 11.253], [9.036, 8.365, 6.423], [7.505, 6.528, 11.622], [6.899, 2.22, 7.205], [9.299, 0.277, 14.936], [2.257, 0.732, 8.59], [5.982, 6.006, 11.306], [9.06, 9.594, 10.308], [7.51, 6.721, 7.859], [4.508, 1.939, 7.993], [8.569, 0.456, 6.47], [0.312, 6.15, 15.255], [9.221, 6.239, 15.399], [5.689, 4.797, 7.385], [1.954, 7.017, 13.012], [2.621, 10.382, 6.076], [6.006, 6.187, 8.158], [9.541, 4.578, 6.48], [8.461, 1.982, 6.986], [4.614, 6.754, 11.788], [5.804, 5.961, 9.72], [0.31, 0.341, 15.536], [9.264, 9.726, 7.26], [3.199, 7.457, 11.952], [2.938, 10.003, 13.417], [1.624, 3.633, 7.086], [2.167, 7.397, 10.645], [9.055, 2.914, 11.963], [5.227, 0.574, 5.824], [3.6, 8.923, 12.425], [0.638, 4.596, 6.221], [8.566, 6.635, 13.969], [5.017, 7.252, 7.437], [9.966, 8.299, 10.784], [2.062, 2.872, 15.8], [9.304, 4.631, 8.114], [4.519, 5.859, 5.288], [5.155, 7.275, 5.81], [0.322, 10.137, 7.304], [6.416, 0.257, 13.574], [1.641, 2.198, 17.225], [6.736, 7.377, 5.426], [8.601, 4.228, 12.816], [4.384, 8.617, 5.389], [4.37, 9.854, 7.935], [2.427, 4.35, 16.4], [9.56, 3.496, 10.531], [8.65, 5.839, 12.556], [8.979, 3.137, 5.964], [3.545, 0.194, 17.868], [10.008, 3.449, 8.999], [1.985, 1.565, 11.142], [10.166, 5.947, 11.934], [3.664, 2.939, 21.192], [1.868, 7.076, 18.498], [8.907, 1.528, 20.707], [3.666, 1.567, 22.667], [1.916, 4.057, 20.89], [7.358, 5.399, 18.567], [0.165, 2.942, 21.188], [7.002, 2.752, 19.02], [5.1, 1.379, 18.493], [8.711, 7.144, 16.641], [5.412, 1.528, 20.706], [3.661, 6.826, 22.638], [3.213, 5.469, 18.757], [1.833, 8.78, 17.289], [3.142, 7.02, 16.261], [1.919, 9.314, 20.878], [5.142, 6.257, 18.515], [5.704, 2.172, 16.755], [7.164, 4.387, 22.711], [0.09, 7.883, 19.098], [3.66, 4.384, 22.713], [0.167, 8.197, 21.159], [5.412, 5.535, 22.276], [8.912, 4.054, 20.896], [3.187, 2.031, 15.104], [3.67, 9.623, 22.697], [8.917, 0.272, 22.284], [1.279, 0.156, 17.283], [5.412, 4.055, 20.9], [0.166, 4.387, 22.705], [7.167, 8.193, 21.163], [1.873, 3.847, 18.542], [0.163, 6.827, 22.63], [5.41, 6.782, 20.684], [3.714, 2.784, 19.046], [9.034, 6.589, 18.628], [5.421, 9.311, 20.881], [1.916, 6.786, 20.68], [5.625, 7.727, 17.188], [5.326, 4.902, 17.107], [7.161, 1.569, 22.668], [0.168, 9.624, 22.697], [0.166, 1.568, 22.658], [8.845, 1.455, 18.699], [3.668, 8.194, 21.16], [7.161, 6.827, 22.639], [6.929, 3.86, 17.309], [8.596, 4.683, 15.701], [3.583, 4.929, 13.837], [7.874, 1.814, 11.936], [8.908, 6.783, 20.681], [7.171, 9.624, 22.702], [0.532, 5.486, 18.259], [3.386, 9.804, 14.952], [0.137, 2.895, 19.17], [1.916, 5.535, 22.269], [10.204, 0.116, 18.359], [7.161, 2.941, 21.194], [7.142, 0.252, 18.449], [7.193, 9.114, 17.244], [8.914, 5.535, 22.271], [9.063, 10.313, 13.378], [7.591, 8.049, 18.961], [5.419, 0.273, 22.285], [1.92, 1.53, 20.705], [2.285, 5.869, 15.01], [8.916, 9.312, 20.879], [1.919, 0.273, 22.282], [8.885, 2.766, 17.176], [3.936, 8.891, 16.853], [5.094, 1.132, 14.934], [3.754, 7.965, 18.919], [5.645, 2.88, 14.166], [1.359, 10.132, 12.989], [5.593, 10.078, 16.322], [4.01, 3.091, 11.704], [4.755, 3.877, 13.093], [3.783, 0.838, 12.951], [0.654, 7.288, 11.548], [0.622, 0.834, 11.907], [9.503, 3.133, 15.569], [0.646, 3.237, 15.009], [8.438, 9.873, 15.931], [10.356, 2.21, 12.647]]}, "structure_after_r2SCAN": {"cell_angstrom": [10.5, 10.5, 28.0], "elements": "Si O Si Si Si O O Si O O Si O O O O O Si O Si O O O O Si O Si Si O O O O Si O O O Si Si Si O O O Si Si Si Si O Si O O O O O O Si O O Si O O O O O O O O O Si O O Si O O Hf Hf O O O O Hf O Hf O O O O O O O Hf O O O O Hf Hf O O O Hf Hf O O Hf Hf O O O Hf O O O O O O O Hf Hf O Hf O O O O O O O O Hf O Hf O Hf Hf O O Hf O Hf O Hf O Hf Hf O O O O O Ge O Ge Ge Ge O O O", "tags": "000101000001100001110101011000110100001110110110101011000011010011101011212221211122111211212222122122212211221122212211112211121211211221221111111111111111", "positions_angstrom": [[4.517, 4.554, 6.278], [3.075, 4.313, 6.972], [4.161, 9.939, 6.296], [7.539, 0.424, 12.512], [8.043, 7.101, 6.361], [4.249, 0.788, 10.334], [4.951, 3.144, 5.622], [3.866, 0.668, 8.776], [1.1, 3.578, 8.638], [8.564, 9.489, 8.727], [5.426, 1.963, 6.639], [10.036, 0.424, 10.53], [5.906, 4.839, 12.237], [9.339, 2.092, 8.367], [1.422, 2.11, 6.531], [8.844, 5.83, 5.765], [1.598, 0.598, 7.112], [8.542, 1.983, 14.688], [3.484, 1.69, 11.452], [7.642, 9.929, 11.189], [9.036, 8.365, 6.423], [7.448, 6.621, 11.533], [6.899, 2.22, 7.205], [9.139, 0.435, 14.871], [2.257, 0.732, 8.59], [5.91, 6.113, 11.287], [8.992, 9.688, 10.308], [7.51, 6.721, 7.859], [4.508, 1.939, 7.993], [8.569, 0.456, 6.47], [0.167, 6.315, 15.198], [9.075, 6.392, 15.335], [5.689, 4.797, 7.385], [1.868, 7.168, 12.955], [2.621, 10.382, 6.076], [6.006, 6.187, 8.158], [9.541, 4.578, 6.48], [8.461, 1.982, 6.986], [4.546, 6.908, 11.7], [5.75, 5.952, 9.705], [0.154, 0.481, 15.455], [9.264, 9.726, 7.26], [3.12, 7.583, 11.87], [2.813, 10.11, 13.346], [1.624, 3.633, 7.086], [2.078, 7.48, 10.581], [8.988, 3.004, 11.943], [5.227, 0.574, 5.824], [3.501, 9.054, 12.343], [0.638, 4.596, 6.221], [8.445, 6.765, 13.888], [5.017, 7.252, 7.437], [9.876, 8.418, 10.858], [1.887, 3.005, 15.73], [9.304, 4.631, 8.114], [4.519, 5.859, 5.288], [5.155, 7.275, 5.81], [0.322, 10.137, 7.304], [6.264, 0.408, 13.481], [1.45, 2.33, 17.147], [6.736, 7.377, 5.426], [8.534, 4.331, 12.774], [4.384, 8.617, 5.389], [4.37, 9.854, 7.935], [2.252, 4.483, 16.327], [9.538, 3.552, 10.514], [8.574, 5.941, 12.495], [8.979, 3.137, 5.964], [3.375, 0.328, 17.781], [10.008, 3.449, 8.999], [1.924, 1.71, 11.081], [10.098, 6.033, 11.892], [3.454, 3.078, 21.108], [1.654, 7.216, 18.428], [8.697, 1.667, 20.623], [3.456, 1.705, 22.582], [1.706, 4.196, 20.806], [7.159, 5.532, 18.477], [-0.045, 3.081, 21.104], [6.798, 2.895, 18.936], [4.906, 1.526, 18.437], [8.536, 7.306, 16.558], [5.202, 1.667, 20.622], [3.451, 6.965, 22.553], [3.001, 5.614, 18.671], [1.651, 8.914, 17.214], [2.989, 7.161, 16.136], [1.709, 9.452, 20.794], [4.946, 6.388, 18.436], [5.524, 2.286, 16.695], [6.954, 4.526, 22.627], [-0.123, 8.028, 19.013], [3.45, 4.523, 22.628], [-0.043, 8.335, 21.074], [5.202, 5.674, 22.192], [8.702, 4.192, 20.812], [3.017, 2.162, 15.043], [3.46, 9.761, 22.612], [8.707, 0.411, 22.2], [1.098, 0.288, 17.211], [5.202, 4.193, 20.816], [-0.044, 4.526, 22.621], [6.957, 8.332, 21.078], [1.672, 3.985, 18.459], [-0.047, 6.965, 22.546], [5.2, 6.92, 20.6], [3.509, 2.924, 18.964], [8.834, 6.725, 18.553], [5.211, 9.45, 20.797], [1.706, 6.925, 20.596], [5.442, 7.857, 17.124], [5.12, 5.025, 17.034], [6.951, 1.707, 22.584], [-0.042, 9.763, 22.612], [-0.044, 1.706, 22.573], [8.641, 1.586, 18.617], [3.458, 8.333, 21.076], [6.951, 6.966, 22.555], [6.731, 3.998, 17.217], [8.441, 4.846, 15.644], [3.392, 5.023, 13.724], [7.79, 1.93, 11.876], [8.698, 6.922, 20.597], [6.961, 9.762, 22.618], [0.316, 5.633, 18.165], [3.208, 9.904, 14.883], [-0.072, 3.04, 19.082], [1.706, 5.674, 22.185], [10.018, 0.267, 18.278], [6.951, 3.079, 21.109], [6.937, 0.379, 18.381], [7.01, 9.255, 17.169], [8.704, 5.673, 22.187], [8.904, 10.418, 13.337], [7.389, 8.184, 18.882], [5.209, 0.411, 22.201], [1.71, 1.669, 20.621], [2.132, 5.987, 14.93], [8.706, 9.45, 20.795], [1.709, 0.411, 22.198], [8.675, 2.88, 17.078], [3.76, 9.014, 16.772], [4.94, 1.262, 14.879], [3.552, 8.096, 18.831], [5.502, 3.03, 14.174], [1.246, 10.228, 12.895], [5.423, 10.188, 16.218], [4.014, 3.176, 11.629], [4.63, 4.0, 13.064], [3.648, 0.961, 12.917], [0.585, 7.383, 11.526], [0.558, 0.958, 11.829], [9.326, 3.289, 15.496], [0.473, 3.396, 14.95], [8.259, 10.083, 15.894], [10.282, 2.289, 12.626]]}, "run_times": ["melt and quench of 2 cells with the learned potential PET-MAD, 64 runs (156 atoms): 2,518 to 5,607 s each on 4 vCPUs (AMD EPYC, Intel Xeon).", "r²SCAN relaxation, 128 runs (156 atoms): 89 to 1,239 s each on 16 vCPUs (AMD EPYC, Intel Xeon).", "HSE06 single point, 3 runs (156 atoms): 444 to 1,556 s each on 16 vCPUs (AMD EPYC, Intel Xeon)."]}